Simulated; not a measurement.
{"formula": "C8H8BrNO2", "space_group": "P2_1", "property": "orbital make-up of the electronic states", "method": {"name": "r²SCAN+rVV10, with Löwdin's projections of the states", "program": "our DFT code", "known_error": "In our tests on 61 crystals, our DFT code and VASP agreed within 0.05 eV on a centre and 1 point on a share nine times in ten, but another choice of orbitals often changes a share by 10 to 60% of itself, and typically moves a centre by 0.1 eV, or by 0.3 for an early metal's d and 0.7 for a metal's p."}, "notes": ["Our DFT code projects the states on free atoms' orbitals, made orthogonal by Löwdin's method, and our own script averages over energy, so counts and shares are approximate.", "A shell's centre is the mean energy of the middle 80% of its filled states, over all its element's atoms, and its marks are the means around their 10% and 90% points. Its count includes its share of the bonds, so a formally empty shell has one too.", "Energies are from the valence-band top, and states are counted down to −12 eV. A shell may have gaps between its marks, so its centre is a mean and needn't be a level. Weight in a distant band can pull a mark far out, and the centre too.", "The shares of the highest filled and the lowest empty state are means over any states that are degenerate with them. Those within 0.3 eV can differ, since a flatter band nearby can outweigh that state.", "The rest of the states lies in shells that aren't named, such as most elements' outer s, or in no orbital, as between the atoms.", "These states are calculated without spin–orbit coupling, which would split Br 4p.", "The remaining notes are on the crystal's structure and ground state.", "In a crystal of molecules, the gap in r²SCAN+rVV10 was typically 35 to 45% narrower than by G₀W₀ in our tests."], "caution": "Some of these results are doubtful; see the notes after them.", "values": {"filled_shells": {"C 2p": {"electrons_per_atom": 2.7, "centre_eV": -5.61, "lower_mark_eV": -9.8, "upper_mark_eV": -1.6}, "H 1s": {"electrons_per_atom": 0.6, "centre_eV": -6.5, "lower_mark_eV": -10.3, "upper_mark_eV": -3.7}, "O 2p": {"electrons_per_atom": 4.4, "centre_eV": -4.74, "lower_mark_eV": -8.5, "upper_mark_eV": -2.0}, "N 2p": {"electrons_per_atom": 4.1, "centre_eV": -5.58, "lower_mark_eV": -9.4, "upper_mark_eV": -0.5}, "Br 4p": {"electrons_per_atom": 5.0, "centre_eV": -2.77, "lower_mark_eV": -5.8, "upper_mark_eV": -1.5}}, "shares_within_0.3_eV_of_the_valence_band_top_percent": {"C 2p": 53, "N 2p": 28, "Br 4p": 13, "O 2p": 3, "the rest": 2}, "shares_within_0.3_eV_of_the_conduction_band_bottom_percent": {"C 2p": 76, "O 2p": 17, "N 2p": 2, "H 1s": 1, "the rest": 4}, "shares_of_the_highest_filled_state_percent": {"C 2p": 54, "N 2p": 29, "Br 4p": 12, "O 2p": 3, "the rest": 2}, "shares_of_the_lowest_empty_state_percent": {"C 2p": 76, "O 2p": 17, "N 2p": 2, "H 1s": 1, "the rest": 3}}, "structure": {"cell": {"a": 3.81, "b": 9.114, "c": 11.764, "beta": 98.05}, "sites": [["C", "2a", 0.0077, 0, 0.205], ["C", "2a", 0.05, 0.082, 0.3062], ["C", "2a", 0.104, 0.0595, 0.1064], ["C", "2a", 0.1771, 0.2231, 0.3074], ["C", "2a", 0.2446, 0.2024, 0.1044], ["C", "2a", 0.2738, 0.286, 0.2072], ["C", "2a", 0.4077, 0.4364, 0.2101], ["C", "2a", 0.4998, 0.1562, 0.6853], ["H", "2a", 0.0662, -0.0033, 0.0275], ["H", "2a", 0.1025, 0.3904, 0.7969], ["H", "2a", 0.2085, 0.2867, 0.3857], ["H", "2a", 0.2139, 0.1574, 0.685], ["H", "2a", 0.3755, 0.1788, 0.9447], ["H", "2a", 0.3704, 0.7207, 0.2426], ["H", "2a", 0.4824, 0.3466, 0.0094], ["H", "2a", 0.4349, 0.6987, 0.3954], ["O", "2a", 0.3711, 0.508, 0.3073], ["O", "2a", 0.4597, 0.9954, 0.8675], ["N", "2a", 0.3318, 0.2551, 0.0038], ["Br", "2a", 0.0702, 0.4975, 0.5569]], "relaxed_in": "r²SCAN+rVV10", "starting_structure": "a measured one from the Crystallography Open Database"}, "ground_state": {"method": "r²SCAN+rVV10", "program": "our DFT code", "energy_above_hull_meV_per_atom": 258, "magnetic_order": "none"}, "notes_on_the_results": {"notes": ["What a shell has below the lowest energy that is counted, as in the 2s bands of N, O and F, is left out, so its count can be short. That limit may run through a band here, so the marks and centres of H 1s may depend on it.", "The remaining notes are on the crystal's structure and ground state.", "Its volume ends 8% smaller than in the measured structure from which it began. The calculation leaves out thermal and zero-point expansion."]}, "run_times": {"this_property": ["Our DFT code, r²SCAN+rVV10 single point with density of states (40 atoms, 63 k-points, 450-point k-mesh for the density of states): 2.1 min on 16 vCPUs (AMD EPYC)."]}}